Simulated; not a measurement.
{"step": "MoOCl4* + SiCl3* → MoOCl3* + SiCl4*", "face": "Mo₃Si(110)", "about": "Part of a network of reactions for the thermal atomic layer deposition of Mo3Si on itself. The slab was cut from the crystal at rev-vdW-DF2's lattice (a = 4.891 Å), and is 6.7 Å thick, with its lowest 44% of atoms held and Si outermost. In rev-vdW-DF2 it had the lowest surface energy of 15 endings of 5 low-index faces that aren't polar, each in its smallest cell, at chemical potentials midway between those of the film's equilibria with its two neighbouring solids. In rev-vdW-DF2's tests of this slab with Cl, CO and an adatom, a finer k-mesh than the energies' moved an energy of adsorption by up to 0.008 eV (0.5%), a wider cell (where the site was the same) by 0.005 eV (0.3%), and more held layers by 0.05 eV (3.1%), where the percentages are of those energies' mean size.", "method": "Plane-wave PAW DFT in our DFT code. rev-vdW-DF2 made the structures and vibrations, from starts that learned potentials proposed, and r²SCAN+rVV10, optB88-vdW and RPBE are single points on those structures. optB88-vdW is close kin to rev-vdW-DF2, so their agreement shows little, and RPBE has no dispersion, so it binds large fragments too weakly. A star marks what is adsorbed. Each fragment is alone in its cell on a clean face, where a film that grows is crowded and rough. Energies are electronic, with no zero-point energy unless they say so. The slab is Mo72Si36, with its lowest 48 atoms held, in a cell of 2.03 nm² by 25 Å, with a dipole correction. Its k-mesh is 2×2 shifted for structures and 2×2 shifted for energies, which are extrapolated from a Gaussian smearing of 0.2 eV. Each energy had a search for lower electronic states. rev-vdW-DF2's also tested for a magnet, and the other methods have spin only where it found one. Wavenumbers are with the slab held still, so by the reduced mass the stretch of a bond to one of its atoms is too low, by up to about half where that atom is much the lighter. Reactants and products are each at their lowest found, and apart, from runs that aren't among those timed here. For a metal complex that any cycle doses, a whole silane, H2, O2, O3 and N2O, that is only among the forms in which it lands from the gas. Atoms count as bonded within 1.22 times the sum of their covalent radii plus 0.1 Å, and hollows of different stacking aren't told apart.", "search": "The learned potential PET-MAD began 18 scans and 40 guesses with the bonds half made, and refined the lowest, which it also tried at 24 other places. Another learned potential climbed from 32 copies of the lowest tops. DFT tried 3 of the lowest paths, and a lower one may exist. Moves between sites and conformers are taken to be faster than the step. One calculator jumped between all these structures, which is the likely cause of any warning on its trajectory's energy.", "known_errors": ["Against 15 barriers of small molecules on Ru, Rh, Ir and NiAl, derived from measurements (three are those of functionals that match molecular beams, one of them RPBE), the mean absolute error was 0.41 eV (46% of the mean size) in rev-vdW-DF2, 0.50 (55%) in r²SCAN+rVV10, 0.35 (39%) in optB88-vdW and 0.16 (18%) in RPBE. On average rev-vdW-DF2 put the 7 from the gas 0.56 eV (77%) too low, the 5 splittings on the surface 0.29 eV (31%) too low and the 3 recombinations 0.28 eV (22%) too high. In rev-vdW-DF2, 29 differences between them of over 0.2 eV (0.87 on average) were 58% off, and 86% had the right sign. So rev-vdW-DF2 missed our pass mark (0.2 eV and 25%, with differences under 50% off and 85% right in sign). RPBE met it. Trends between faces are barely tested. No measured case had a halogen, a precursor or a large ligand, or was on Mo or a silicide.", "In all 26 whole reactions that were checked against tabulated enthalpies (of metal halides, carbonyls and RuO₄), all four methods put the way from the gaseous precursor to the film too far uphill, by a mean 1.6 to 1.9 eV a molecule (47% to 57% of the mean size). Their spread doesn't show this error, and how it's shared among the steps is unknown.", "A random 162 steps were searched again on PET-MAD alone, about three times as hard and from another seed. In rev-vdW-DF2 its top was over 0.1 eV lower (about 14% of a typical barrier) in 24, and that much higher in 11. Only 10 of the lower ones were converged saddles that lead to the products, and those were at most 0.5 eV lower.", "As a test of the program alone, VASP made r²SCAN+rVV10 single points on the same structures for 1099 steps of smaller fragments without spin. Its barriers differed from our DFT code's by a mean 0.004 eV (0.6% of their mean size), and by at most 0.03."], "outcome": "The top is a saddle that was converged on DFT's forces, with a negative curvature along its mode. DFT relaxations from its two sides gave the structures before and after it. Those could stop at 0.05 eV/Å, so either may be a shelf and no true minimum.", "top_above_the_reactants_eV": {"rev-vdW-DF2": 0.73, "r²SCAN+rVV10": 0.71, "optB88-vdW": 0.77, "RPBE": 1.06, "range": "0.35 eV, 43% of their mean size (0.06 eV without RPBE)"}, "reaction_energy_eV": {"rev-vdW-DF2": 0.76, "r²SCAN+rVV10": 0.6, "optB88-vdW": 0.75, "RPBE": 0.59, "range": "0.17 eV, 25% of their mean size (0.16 eV without RPBE)", "signs": "agree"}, "rates": {"about": "By transition-state theory, at kT/h over the highest in free energy of the top and the two sides, with no tunnelling, diffusion or count of equivalent paths. Where two fragments meet, a constant is per site, and is to be multiplied by both coverages. The adsorbate's atoms vibrate harmonically on a rigid slab, with imaginary modes and those under 50 cm⁻¹ raised to that, which understates the entropy of what is loosely bound.", "°C": [200, 300, 400], "forward": {"rev-vdW-DF2_zero_point_change_to_the_top_eV": -0.01, "rev-vdW-DF2_prefactor_over_the_top_at_300_°C_per_s": "3.1e+12", "log10_rate_constant_per_s": {"rev-vdW-DF2": [4.8, 6.2, 7.1], "r²SCAN+rVV10": [5.0, 6.4, 7.3], "optB88-vdW": [4.4, 5.8, 6.8], "RPBE": [1.3, 3.2, 4.6], "range": [3.7, 3.2, 2.7], "range_without_RPBE": [0.6, 0.6, 0.5]}}, "backward": {"rev-vdW-DF2_zero_point_change_to_the_top_eV": -0.04, "rev-vdW-DF2_prefactor_over_the_top_at_300_°C_per_s": "8.5e+11", "log10_rate_constant_per_s": {"rev-vdW-DF2": [12.6, 12.5, 12.4], "r²SCAN+rVV10": [11.1, 11.3, 11.4], "optB88-vdW": [12.0, 12.0, 12.0], "RPBE": [7.2, 8.0, 8.6], "range": [5.4, 4.5, 3.8], "range_without_RPBE": [1.5, 1.2, 1.0]}}}, "in_rev-vdW-DF2": {"apart": {"MoOCl4*": "Mo to 2 Mo and 1 Si; Cl to 1 Mo (×2); Cl to 1 Si; O to 1 Mo and 1 Si", "SiCl3*": "Si to 1 Mo; Cl to 1 Mo", "MoOCl3*": "Mo to 4 Mo and 2 Si; Cl to 1 Mo (×2); Cl to 1 Si; O to 2 Mo and 1 Si", "SiCl4*": "no bond to the slab"}, "along_the_path": {"before": {"eV_against_the_top_on_the_structures_mesh": -0.01, "parting_Mo1–Cl4_Å": 2.79, "forming_Cl4–Si8_Å": 3.28, "bonded": "Mo to 3 Mo and 2 Si; Cl to 1 Mo and 1 Si; Cl to 1 Mo (×3); Cl to 1 Si; O to 1 Mo and 1 Si; Si to 1 Si"}, "top": {"eV_against_the_top_on_the_structures_mesh": 0.0, "parting_Mo1–Cl4_Å": 3.02, "forming_Cl4–Si8_Å": 3.04, "bonded": "Mo to 3 Mo and 2 Si; Cl to 1 Mo (×4); Cl to 1 Si; O to 1 Mo and 1 Si; Si to 1 Si"}, "after": {"eV_against_the_top_on_the_structures_mesh": -0.13, "parting_Mo1–Cl4_Å": 3.7, "forming_Cl4–Si8_Å": 2.33, "bonded": "Mo to 3 Mo and 2 Si; Cl to 1 Mo (×4); Cl to 1 Si; O to 1 Mo and 1 Si; Si to 1 Si"}}, "at_the_top": {"bonds_to_the_slab_Å": {"Mo1–Si(s)": [2.44, 3.03], "Mo1–Mo(s)": [2.93, 3.07, 3.2], "Cl2–Mo(s)": [2.59], "Cl4–Mo(s)": [2.51], "Cl5–Si(s)": [2.18], "O6–Si(s)": [1.72], "O6–Mo(s)": [2.17], "Cl7–Mo(s)": [2.71], "Si8–Si(s)": [2.35], "Cl9–Mo(s)": [2.64]}, "own_bonds_Å": {"Mo1–Cl2": 2.68, "Mo1–Cl3": 2.35, "Mo1–Cl5": 2.58, "Mo1–O6": 2.05, "Cl7–Si8": 2.16, "Si8–Cl9": 2.18, "Si8–Cl10": 2.06}, "bader_charge_e": -2.79, "bader_charges_e": {"Mo1": 1.15, "Cl2": -0.53, "Cl3": -0.48, "Cl4": -0.56, "Cl5": -0.65, "O6": -1.32, "Cl7": -0.69, "Si8": 1.68, "Cl9": -0.69, "Cl10": -0.7}, "work_function_eV": {"clean": 4.7, "with_it": 5.27}, "d_band_centre_of_the_bonded_atoms_when_clean_eV": -0.31, "largest_move_of_a_slab_atom_Å": 0.13, "wavenumbers_cm-1": "50i 50 68 74 76 83 85 87 105 124 139 139 144 149 163 168 178 183 196 231 234 236 287 320 330 373 404 413 545 561", "structure_Å": "Mo1 0.00 0.00 1.31; Cl2 2.15 -1.54 1.76; Cl3 0.14 -0.22 3.65; Cl4 1.35 2.63 1.90; Cl5 -1.76 1.67 2.19; O6 -1.02 -1.78 1.16; Cl7 2.74 5.95 2.24; Si8 0.61 5.55 2.28; Cl9 -0.16 7.59 2.12; Cl10 0.14 5.04 4.21; Mo(s) -0.18 1.09 -1.55; Mo(s) 0.65 -1.22 -1.57; Mo(s) -2.06 -0.92 -0.54; Si(s) 1.97 0.53 -0.01; Si(s) -2.24 1.61 0.06; Mo(s) 3.34 -1.62 -0.54; Mo(s) 1.70 3.03 -0.56; Si(s) -0.62 -3.07 0.09; Mo(s) 2.80 6.01 -0.47; Si(s) 0.20 5.06 0.02; Mo(s) 0.07 7.67 -0.51"}}, "notes": ["SiCl4* is taken as it lands from the gas, with no full bond from its Si to the slab. A form with one may be much lower, and may be the one in which it lands on another face.", "Whatever has over nine atoms other than H is in a wider cell than the rest. Each energy is taken against its own cell's clean slab."], "run_times": ["a search for a fragment's poses with the learned potential PET-MAD (114 atoms): 1,364 s on 16 vCPUs (AMD EPYC).", "a search for a step's saddles with the learned potential PET-MAD (118 atoms): 2,118 s on 16 vCPUs (AMD EPYC).", "rev-vdW-DF2 search for a saddle and its ends in our DFT code, with the learned potential PET-MAD choosing the steps, 2 runs (118 atoms): 854 to 5,864 s each on 16 vCPUs (AMD EPYC).", "rev-vdW-DF2 relaxation of a slab in our DFT code (108 atoms): 55 s on 16 vCPUs (AMD EPYC).", "rev-vdW-DF2 single point on a slab in our DFT code, with a search for lower electronic states, 3 runs (108 to 118 atoms): 33 to 482 s each on 16 vCPUs (AMD EPYC).", "r²SCAN+rVV10 single point on a slab in our DFT code, with a search for lower electronic states, 2 runs (108 to 118 atoms): 122 to 359 s each on 16 vCPUs (AMD EPYC, Intel Xeon).", "optB88-vdW single point on a slab in our DFT code, with a search for lower electronic states, 2 runs (108 to 118 atoms): 48 to 117 s each on 16 vCPUs (AMD EPYC).", "RPBE single point on a slab in our DFT code, with a search for lower electronic states, 2 runs (108 to 118 atoms): 31 to 61 s each on 16 vCPUs (AMD EPYC).", "searches for saddles and their ends with a learned potential, and not DFT (118 atoms): 24 s on one shared H100.", "rev-vdW-DF2 force constants of an adsorbate by finite differences in our DFT code, 2 runs (118 atoms): 1,390 to 1,459 s each on 16 vCPUs (AMD EPYC)."]}